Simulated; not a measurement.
{"formula": "Ag2HgGeO4", "space_group": "Fmm2", "property": "Seebeck coefficient against doping and temperature", "of": {"carriers": "holes"}, "method": {"name": "Boltzmann equation at a constant relaxation time, on r²SCAN's bands with spin–orbit coupling", "program": "The DFT code and BoltzTraP2 26.3.1", "known_error": "In our tests on six undoped semimetals at 300 K, it had the wrong sign in four, and missed the measured coefficients by 9 to 177 μV/K. In later tests with the DFT code on ScAs and WSi₂, whose bands overlap by over 1 eV, it had the right signs, and missed their small coefficients by up to 7 μV/K. Our only test on a doped crystal whose bands overlap by over 0.1 eV in r²SCAN was Cu₃SbSe₄, which is really a semiconductor, and there it missed measured coefficients by up to 340 μV/K."}, "notes": ["BoltzTraP2 interpolated the bands from 353 k-points that symmetry leaves distinct, and misses further points near the edges by about 2 meV.", "Each mass is that of one parabolic band with as many holes and the same conductivity or Seebeck coefficient. Those are of the holes alone, and count the undoped crystal's own among them.", "The values without an axis are for grains of all orientations side by side.", "While one sign of carrier conducts, the coefficient depends on how the relaxation time changes with energy, and not on its length. The second set of values has scattering in proportion to the density of states, which in doped crystals missed measurements by more, nearly always falling short, and sometimes had the wrong sign. Among undoped semimetals it had the measured sign in CoSi, NbP, NbAs, TaAs and ScAs, but on r²SCAN's bands not in Fe₂VAl.", "Doping only moves the Fermi level in the static crystal's bands, which is crude at 10²¹ per cm³. Phonon drag and polarons are left out, and whether the crystal can be so doped or so heated isn't calculated.", "The remaining notes are on the crystal's structure and ground state.", "r²SCAN puts Cu's and Ag's filled d levels too high, so such a compound's gap is typically 0.8 to 1.5 eV too narrow, and can close."], "caution": "Some of these results are doubtful; see the notes after them.", "structure": {"cell": {"a": 6.661, "b": 6.844, "c": 10.677}, "sites": [["Ag", "8b", 0.25, 0.25, 0], ["Hg", "4a", 0, 0, 0.2181], ["Ge", "4a", 0, 0, 0.7631], ["O", "8c", 0, 0.201, 0.658], ["O", "8d", 0.2179, 0, 0.8548]], "relaxed_in": "r²SCAN", "starting_structure": "a calculated one from the Alexandria database"}, "values": {"net_doping_per_cm3": [1e+18, 1e+19, 1e+20, 1e+21], "seebeck_coefficient_microvolt_per_K": {"300 K": [-19, -16, 18, 87], "600 K": [-47, -46, -33, 62], "900 K": [-64, -63, -58, 9]}, "seebeck_coefficient_with_scattering_by_density_of_states_microvolt_per_K": {"300 K": [-51, -55, -87, -204], "600 K": [-42, -43, -54, -124], "900 K": [-43, -44, -50, -94]}, "seebeck_coefficient_by_axis_microvolt_per_K": {"a": {"300 K": [-12, -7, 35, 98], "600 K": [-42, -41, -24, 79], "900 K": [-61, -60, -53, 24]}, "b": {"300 K": [-18, -15, 14, 84], "600 K": [-42, -41, -29, 59], "900 K": [-58, -58, -53, 11]}, "c": {"300 K": [-33, -30, 3, 77], "600 K": [-65, -64, -55, 42], "900 K": [-80, -80, -77, -18]}}, "conductivity_over_relaxation_time_1e18_per_ohm_m_s": {"300 K": [5.4, 5.3, 5.1, 9.2], "600 K": [9.1, 9.0, 8.2, 8.6], "900 K": [14, 13, 12, 10]}, "conductivity_over_relaxation_time_by_axis_1e18_per_ohm_m_s": {"a": {"300 K": [4.1, 4.1, 4.1, 8.5], "600 K": [7.1, 7.0, 6.5, 7.5], "900 K": [11, 11, 9.8, 8.4]}, "b": {"300 K": [8.9, 8.8, 8.5, 14], "600 K": [14, 14, 13, 14], "900 K": [21, 20, 19, 16]}, "c": {"300 K": [3.1, 3.0, 2.8, 4.5], "600 K": [5.9, 5.8, 5.1, 4.5], "900 K": [9.4, 9.3, 8.4, 6.0]}}, "undoped_seebeck_coefficient_microvolt_per_K": {"300 K": -20, "600 K": -47, "900 K": -64}, "undoped_seebeck_coefficient_with_scattering_by_density_of_states_microvolt_per_K": {"300 K": -51, "600 K": -42, "900 K": -43}, "undoped_seebeck_coefficient_by_axis_microvolt_per_K": {"a": {"300 K": -12, "600 K": -43, "900 K": -61}, "b": {"300 K": -18, "600 K": -43, "900 K": -58}, "c": {"300 K": -34, "600 K": -65, "900 K": -80}}, "undoped_conductivity_over_relaxation_time_1e18_per_ohm_m_s": {"300 K": 5.4, "600 K": 9.1, "900 K": 14}, "undoped_conductivity_over_relaxation_time_by_axis_1e18_per_ohm_m_s": {"a": {"300 K": 4.1, "600 K": 7.1, "900 K": 11}, "b": {"300 K": 9.0, "600 K": 14, "900 K": 21}, "c": {"300 K": 3.1, "600 K": 5.9, "900 K": 9.4}}, "undoped_carriers_of_each_sign_per_cm3": {"300 K": 4.9e+19, "600 K": 1e+20, "900 K": 1.7e+20}, "fermi_level_below_the_valence_band_top_eV": {"300 K": [-0.05, -0.05, -0.02, 0.04], "600 K": [-0.13, -0.13, -0.1, 0.0], "900 K": [-0.21, -0.21, -0.18, -0.06]}, "conductivity_mass_in_electron_masses": {"300 K": [3.4, 3.4, 3.4, 4.0], "600 K": [5.5, 5.5, 5.5, 6.1], "900 K": [7.6, 7.6, 7.7, 8.2]}, "seebeck_mass_in_electron_masses": {"300 K": [5.6, 5.6, 5.6, 5.6], "600 K": [5.2, 5.2, 5.2, 5.1], "900 K": [4.8, 4.8, 4.8, 4.6]}, "highest_power_factor_over_relaxation_time_1e10_W_per_m_K2_s": {"300 K": 7.0, "600 K": 3.3, "900 K": 0.078}, "doping_at_that_power_factor_per_cm3": {"300 K": 1e+21, "600 K": 1e+21, "900 K": 1e+21}, "seebeck_coefficient_at_that_power_factor_microvolt_per_K": {"300 K": 87, "600 K": 62, "900 K": 9}, "overlap_of_these_bands_eV": 0.12}, "ground_state": {"method": "r²SCAN", "program": "dft", "energy_above_hull_meV_per_atom": 72, "magnetic_order": "none"}, "notes_on_the_results": {"notes": ["The undoped crystal's own electrons and holes change the coefficient by 10 μV/K or more up to 10²¹ per cm³ at 300 K, up to 10²¹ at 600 K and up to 10²¹ at 900 K, and the second set's often at heavier doping and lower temperature too. Those values, of which some even have their sign reversed, hang on the overlap, and on giving electrons and holes the same relaxation time. r²SCAN can close a real gap. HSE06 gives these bands a gap of 0.81 eV.", "The bands have an overlap of 0.12 eV, against an overlap of 0.10 eV without spin–orbit coupling. A narrow gap or an overlap can change much with the method, and these results with it.", "Within 0.3 eV of their top, the valence bands have maxima at a point near k = (0.6, 0.52, 0) (4 valleys, in one spin–orbit branch), at the zone-boundary point k = (1, 0, 0) (one valley, 0.02 eV lower), at a point near k = (0.1, 0, 0) (one valley, in one spin–orbit branch, 0.12 eV lower), at a point near k = (0, 0, 0.14) (one valley, in one spin–orbit branch, 0.12 eV lower) and further off at other points. Here k is in the reciprocal axes of the conventional cell. Valleys with a barrier of under 15 meV between them count as one. Where the coupling parts the spins, a valley that is named for a point may lie beside it.", "If the real crystal has a gap, even HSE06 may leave it too narrow or closed, since the structure was relaxed without one, which can move the bonds that set it.", "The undoped values hang on the overlap, and the coefficient above all on the assumption that electrons and holes have the same relaxation time.", "The highest power factor is sought among the dopings of 10¹⁷ to 10²¹ per cm³ that give the coefficient the carriers' own sign, and leave the Fermi level within 0.5 eV of the overlap. At 300, 600 and 900 K it is still rising at one of those limits. At 300, 600 and 900 K its coefficient is under 100 μV/K in size, so the carriers' own conduction of heat would leave a poor thermoelectric."]}, "run_times": {"this_property": ["r²SCAN+SOC single point with band energies, 4 runs (8 atoms, 480 k-points): from 21 s (bands at 71 k-points) to 37 s (bands at 205 k-points) on 16 vCPUs (AMD EPYC), summing to 1.8 min.", "BoltzTraP2, band interpolation and Boltzmann transport (8 atoms, 14 bands, 353 irreducible k-points): 34 s on 4 vCPUs (Intel Xeon).", "BoltzTraP2, band interpolation and search for valleys (8 atoms, 14 bands, 353 irreducible k-points): 24 s on 4 vCPUs (Intel Xeon).", "Together these used 32 vCPU-minutes."]}}